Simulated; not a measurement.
{"molecule": "TaFCl", "what": "The cross section and rate for the ionisation of chlorofluorotantalum by electrons, with its polarisability, in the gas", "formula": "ClFTa", "about": "Each species is calculated as one molecule in vacuum, in its lowest form found. Molecules are chosen to fill series, and some have never been made.", "series": ["The ions of MFCl, in the gas", "The ions of TaClX, in the gas", "The ions of TaFX, in the gas", "The ions of TaFₙCl, in the gas", "The ions of TaF₂₋ₙClₙ, in the gas", "The ions of TaFClₙ, in the gas"], "method": {"structure": "The lowest form found of the neutral, a quartet, from starts that the learned potential OrbMol-v2 proposed. It was relaxed in ωB97X-D3(BJ), in PySCF.", "cross_section": "The binary-encounter-Bethe (BEB) model of Kim and Rudd (Phys. Rev. A 50, 3954), a formula with no fitted constant, on the binding and kinetic energies of Hartree–Fock orbitals from PySCF 2.15.1. Those are in def2-TZVP. The level with the largest share (100%) of the orbital that ωB97X-D3(BJ)'s ion lacks is moved to ωB97M-V's vertical ionisation energy, as is any that lies above that, and the others keep Hartree–Fock's energies, which are often too deep. The rates depend strongly on those levels, so they're rougher than the peak. It's the total over all the ions that a collision gives, but leaves out excitation followed by autoionisation. Orbitals of like energies are listed together. Atoms beyond Ne have that basis uncontracted, and SBKJC core potentials, after Huo and Kim (Chem. Phys. Lett. 319, 576). Ionisation from those cores is left out.", "on_G₀W₀'s_levels": "The same sum, on ωB97X-D3(BJ)'s orbitals in that basis, with their binding energies from PySCF's G₀W₀ (density-fitted, by analytic continuation), and with no level moved. Each estimates a band of the photoelectron spectrum, without spin–orbit coupling, though beyond about 20 eV a real band often breaks up into satellites. Levels that DFT puts deeper than 40 eV only keep DFT's energies, and are marked so. A level's make-up is Löwdin's, in the free atoms' orbitals. Each spin has levels of its own, which only roughly stand for the ion's multiplets.", "dipole_and_polarisability": "ωB97M-V without its VV10 term, in PySCF, with all electrons in x2c-TZVPPall and diffuse functions. The polarisability is the electronic part alone, from the dipole in small static fields."}, "checks_against_measurements": ["On 1 measured peak cross section of a transition metal's compound, BEB on Hartree–Fock's levels is off by 0.30 Å² (2.0%), but that is too few to judge. BEB on G₀W₀'s levels is off by 9.7%.", "The rates, and the cross sections away from the peak, aren't checked.", "On 23 measured first photoelectron bands of transition metals' compounds (mostly closed shells), G₀W₀ is off by a mean of 0.25 eV (2.6%) and at most 0.7 eV, which passes the limit of 5% that was set beforehand. Their deeper levels aren't checked.", "On 16 measured polarisabilities (of hydrides, halides, three metallocenes and OsO4), ωB97M-V is off by a mean of 0.31 Å³ (3.6%), which passes the limit of 6% that was set beforehand, as do its trends. It had no case like this one, so this counts as unchecked."], "doubts": ["Some of these results are doubtful; see the notes after them."], "vertical_ionisation_energy_eV": {"ωB97M-V": 8.28, "PBE0-D3(BJ)": 8.37, "r²SCAN-D4": 8.31, "B2GP-PLYP-D3(BJ)": 8.22, "CCSD(T)": 8.29}, "Hartree–Fock_orbitals_[binding_eV,kinetic_eV,electrons]": [[9.3, 21.9, 1], [9.6, 39.1, 2, "moved to the ionisation energy"], [12.8, 22.4, 4], [13.8, 30.6, 2], [17.2, 79.2, 4], [18.3, 78.9, 2], [29.1, 15.9, 2], [41.5, 104.8, 2], [47.2, 47.7, 2], [49.8, 48.2, 1], [51.5, 46.1, 3], [87.2, 36.1, 1], [89.5, 35.5, 1], [714.8, 1013.4, 2]], "BEB_cross_section_Å²": {"10 eV": 0.382, "12 eV": 0.938, "15 eV": 2.08, "20 eV": 4.09, "30 eV": 6.71, "50 eV": 8.65, "70 eV": 9.06, "100 eV": 8.81, "200 eV": 7.06, "500 eV": 4.21, "1000 eV": 2.58}, "its_peak": {"eV": 72, "Å²": 9.06}, "BEB_rate_coefficient_for_Maxwellian_electrons_m³_per_s": {"kT = 2 eV": {"value": 4.9e-16, "with_the_methods'_highest_and_lowest_ionisation_energies": [4.7e-16, 5e-16]}, "kT = 3 eV": {"value": 3e-15, "with_the_methods'_highest_and_lowest_ionisation_energies": [3e-15, 3.1e-15]}, "kT = 5 eV": {"value": 1.6e-14, "with_the_methods'_highest_and_lowest_ionisation_energies": [1.6e-14, 1.6e-14]}, "kT = 10 eV": {"value": 7.1e-14, "with_the_methods'_highest_and_lowest_ionisation_energies": [7.1e-14, 7.2e-14]}}, "on_G₀W₀'s_levels": {"G₀W₀_levels_[binding_eV,kinetic_eV,electrons,make-up]": [[8.2, 38.6, 2, "98% Ta 5d"], [9.0, 21.8, 1, "62% Ta 6s, 36% Ta 5d"], [12.3, 23.4, 4, "92% Cl 3p"], [13.1, 35.6, 2, "80% Cl 3p"], [15.3, 79.1, 4, "91% F 2p"], [16.3, 75.4, 2, "77% F 2p"], [24.8, 16.0, 2, "90% Cl 3s"], [35.9, 107.4, 2, "88% F 2s"], [43.9, 47.3, 2, "100% Ta 5p", "DFT's"], [46.0, 46.3, 4, "97% Ta 5p", "DFT's"], [79.6, 36.4, 2, "99% Ta 5s", "DFT's"], [673.6, 1012.9, 2, "100% F 1s", "DFT's"]], "BEB_cross_section_Å²": {"10 eV": 0.454, "12 eV": 1.04, "15 eV": 2.38, "20 eV": 4.66, "30 eV": 7.49, "50 eV": 9.56, "70 eV": 9.97, "100 eV": 9.67, "200 eV": 7.72, "500 eV": 4.58, "1000 eV": 2.8}, "its_peak": {"eV": 72, "Å²": 9.98}, "BEB_rate_coefficient_for_Maxwellian_electrons_m³_per_s": {"kT = 2 eV": 5.6e-16, "kT = 3 eV": 3.5e-15, "kT = 5 eV": 1.8e-14, "kT = 10 eV": 8e-14}, "agreement": "Its first level, at 8.18 eV, is 3% below ωB97M-V's vertical ionisation energy without its spin–orbit shift. Its peak is 10% above that on Hartree–Fock's levels, and its rate at kT = 3 eV is 15% above theirs."}, "in_ωB97M-V": {"dipole_moment_D": 0.26, "mean_polarisability_Å³": 9.27}, "atoms_in_ωB97X-D3(BJ)_Å": "Ta 0.000 0.000 0.000; F -1.077 -1.485 -0.422; Cl 1.460 1.669 0.642", "notes_on_the_results": {"doubts": ["The doublet of TaFCl lies too close to its quartet to be sure of its spin."]}, "run_times": ["ωB97X-D3(BJ) relaxations of a neutral species, with its vibrations, and its single points in four functionals and with spin–orbit coupling, and its ions at that structure, its Hartree–Fock orbitals and its dipole in small fields, in PySCF (3 atoms): 391 s on 4 vCPUs (AMD EPYC).", "ωB97X-D3(BJ) single points of a neutral and its cation, with the neutral's Hartree–Fock orbitals and G0W0 levels, in PySCF (3 atoms): 20 s on 4 vCPUs (Intel Xeon)."]}